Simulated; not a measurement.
{"formula": "CsInP2O7", "space_group": "P2_1/c", "property": "dielectric response", "method": {"name": "r²SCAN perturbation theory, at 0 K", "program": "dft", "known_error": "In our tests against measurements, in r²SCAN, electronic permittivities of main-group and closed-shell compounds were typically 4% too high (65 crystals), and static ones under 20 were 4% off (85, mostly measured at room temperature)."}, "notes": ["The indices and the reflectance, at normal incidence, hold well below the gap and above the vibrations, and the polarisability is by Clausius and Mossotti's relation. A single permittivity is a mean over directions, and the single index and the reflectance follow from the mean electronic permittivity. The principal indices are listed lowest first, and the birefringence is their spread.", "Tensors have x along a and y in the plane of a and b, and a Born tensor is that of the atom at its site's listed position, with a row for each direction of the field. An element's sites are numbered in the structure's order.", "The listed frequencies are harmonic, at Γ and transverse, with each degenerate set given once. Stability away from Γ wasn't calculated.", "The remaining notes are on the crystal's structure and ground state.", "The gap in r²SCAN is typically 20 to 30% too narrow, by our tests."], "values": {"static_permittivity": 6.55, "electronic_permittivity": 2.62, "ionic_permittivity": 3.92, "refractive_index": 1.62, "principal_refractive_indices": [1.617, 1.62, 1.622], "birefringence": 0.005, "reflectance_below_the_gap": 0.056, "electronic_polarisability_Å3_per_formula_unit": 14.2, "static_permittivity_tensor": [[6.58, 0, -0.33], [0, 6.98, 0], [-0.33, 0, 6.07]], "electronic_permittivity_tensor": [[2.63, 0, 0], [0, 2.62, 0], [0, 0, 2.62]], "born_charges_e": [{"site": "Cs", "mean": 1.35, "tensor": [[1.4, -0.01, 0.1], [-0.01, 1.3, 0.09], [0.1, 0.09, 1.35]]}, {"site": "In", "mean": 3.59, "tensor": [[3.31, -0.14, 0.01], [0.2, 3.74, -0.1], [0.1, -0.03, 3.72]]}, {"site": "P1", "mean": 3.53, "tensor": [[3.47, 0.42, 0.09], [0.28, 3.44, 0.12], [-0.6, 0.01, 3.68]]}, {"site": "P2", "mean": 3.53, "tensor": [[3.85, -0.07, -0.31], [-0.4, 3.29, 0.18], [0.21, 0.31, 3.45]]}, {"site": "O1", "mean": -1.74, "tensor": [[-1.88, 0.77, -0.43], [0.71, -1.89, 0.46], [-0.19, 0.32, -1.46]]}, {"site": "O2", "mean": -1.7, "tensor": [[-1.37, -0.17, 0], [-0.04, -2.37, 0.34], [0.04, 0.32, -1.35]]}, {"site": "O3", "mean": -1.69, "tensor": [[-1.06, -0.06, 0.14], [-0.07, -1.11, 0.02], [0.24, 0.08, -2.91]]}, {"site": "O4", "mean": -1.69, "tensor": [[-1.17, -0.03, -0.13], [-0.02, -1.19, -0.19], [-0.42, -0.27, -2.72]]}, {"site": "O5", "mean": -1.75, "tensor": [[-2.71, -0.21, 0.8], [-0.14, -1.15, 0.15], [0.88, 0.13, -1.39]]}, {"site": "O6", "mean": -1.76, "tensor": [[-2.37, -0.77, -0.29], [-0.82, -1.72, -0.14], [-0.28, -0.07, -1.18]]}, {"site": "O7", "mean": -1.67, "tensor": [[-1.47, -0.31, 0.02], [-0.31, -2.34, 0.44], [-0.07, 0.42, -1.2]]}], "infrared_active_frequencies_cm-1": [48, 54, 62, 71, 73, 86, 88, 94, 111, 131, 138, 141, 157, 164, 166, 170, 178, 184, 187, 191, 206, 233, 234, 252, 261, 302, 302, 315, 317, 339, 342, 381, 388, 415, 420, 460, 465, 479, 480, 530, 533, 560, 564, 570, 572, 620, 620, 737, 747, 901, 913, 1014, 1023, 1056, 1060, 1061, 1092, 1094, 1114, 1159, 1161, 1218, 1237], "permittivity_that_each_adds": [0.08, 0.21, 0.29, 0.27, 0.02, 0.01, 0.01, 0.17, 0.0, 0.05, 0.32, 0.09, 0.07, 0.01, 0.06, 0.0, 0.14, 0.01, 0.42, 0.11, 0.03, 0.0, 0.45, 0.03, 0.05, 0.0, 0.0, 0.08, 0.0, 0.03, 0.06, 0.05, 0.0, 0.02, 0.0, 0.01, 0.0, 0.04, 0.0, 0.13, 0.0, 0.01, 0.04, 0.01, 0.02, 0.0, 0.02, 0.02, 0.0, 0.14, 0.0, 0.01, 0.0, 0.02, 0.01, 0.02, 0.03, 0.1, 0.02, 0.12, 0.0, 0.01, 0.0], "other_optical_frequencies_cm-1": [32, 44, 52, 54, 59, 67, 69, 79, 86, 89, 99, 103, 114, 117, 143, 149, 150, 155, 164, 174, 179, 191, 212, 219, 235, 246, 254, 272, 315, 316, 332, 339, 341, 353, 385, 395, 417, 420, 460, 461, 494, 499, 530, 534, 562, 566, 574, 576, 622, 623, 744, 749, 904, 916, 1018, 1022, 1057, 1068, 1069, 1091, 1101, 1112, 1128, 1165, 1178, 1219], "highest_polar_longitudinal_frequency_cm-1": 1253}, "structure": {"cell": {"a": 7.756, "b": 10.424, "c": 8.648, "beta": 104.6}, "sites": [["Cs", "4e", 0.1944, 0.1968, 0.0443], ["In", "4e", 0.2382, 0.6012, 0.2577], ["P", "4e", 0.1327, 0.593, 0.8299], ["P", "4e", 0.4274, 0.6291, 0.6834], ["O", "4e", 0.0021, 0.0028, 0.2303], ["O", "4e", 0.0852, 0.7283, 0.7657], ["O", "4e", 0.1512, 0.5811, 0.006], ["O", "4e", 0.3193, 0.6009, 0.5156], ["O", "4e", 0.3249, 0.5575, 0.8007], ["O", "4e", 0.3861, 0.0724, 0.7741], ["O", "4e", 0.4419, 0.7291, 0.2272]], "relaxed_in": "r²SCAN", "starting_structure": "a measured one from the Crystallography Open Database"}, "ground_state": {"method": "r²SCAN", "program": "dft", "energy_above_hull_meV_per_atom": 0, "magnetic_order": "none"}, "notes_on_the_results": {"notes": ["Of the 3.92 that the ions add to the mean permittivity, 0.45 comes from the vibration at 234 cm⁻¹ (kinetic energy 51% O, 37% In and 12% P), 0.42 from that at 187 cm⁻¹ (53% O, 37% In and 10% P) and 0.32 from that at 138 cm⁻¹ (75% O and 15% In). The lowest vibration that adds 0.1 or more is at 54 cm⁻¹ (79% Cs and 12% O), and adds 0.21. The polar vibrations' mean frequency, weighted by what each adds and taken over inverse squares, is 115 cm⁻¹. That leaves out those under 54 cm⁻¹, which together add only 0.08.", "The lowest optical vibration's kinetic energy is 57% O and 34% Cs, and the highest one's 63% O and 37% P.", "The structure's symmetry forbids piezoelectricity."]}, "run_times": {"this_property": ["r²SCAN DFPT Γ-point phonons, permittivity and Born charges with their ground state (44 atoms, 16 k-points, further k-points of its own for the field's response): 9.1 min on 16 vCPUs (Intel Xeon)."]}}